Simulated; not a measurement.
{"formula": "CuAlS2", "space_group": "I-42d", "property": "an insulator's band gap by Slater's half-occupation idea, a semilocal stand-in for GW", "method": {"name": "the DFT-1/2 method, starting from the crystal as relaxed in r²SCAN", "program": "VASP 6.6.1; Quantum ESPRESSO 7.5 for the free atoms' tabulated potentials", "run_in": "PBEsol-1/2", "in_general": "Ferreira, Marques and Teles's method (2008) adds to PBEsol the change in an atom's potential on losing half an electron, cut off to give the widest gap. It is self-consistent, without spin–orbit coupling. Against Tran and Blaha's measured gaps (2017), ours average 0.3 eV too wide for 32 semiconductors (at worst 1.0), and too narrow for five wide-gap oxides (0.5), seven wide-gap halides (1.0), and copper(I) oxide and halides (0.9). Quantum ESPRESSO's atomic code gives that change in the potential, and VASP the levels. Our own scripts trim the change, add it to the PAW data, choose the shells and radii, and find the band edges.", "caveats": ["The compounds of copper(I) that we compared with measurement have much Cu d at the top too. On average the gaps of three halides and an oxide came out 0.9 eV too narrow, and those of six chalcopyrites with S, Se or Te 0.3 eV.", "Its base functional and its rule for d shells were kept here partly because the alternatives overshot measured gaps further, and this crystal may have been among those compared."]}, "notes": ["In plain PBEsol, the valence top's projection on the atoms' orbitals is 67% Cu d and 31% S p. Half an electron was taken from each of Cu 3d and S 3p."], "structure": {"cell": {"a": 5.294, "c": 10.478}, "sites": [["Cu", "4a", 0, 0, 0], ["Al", "4b", 0, 0, 0.5], ["S", "8d", 0.2568, 0.25, 0.125]], "relaxed_in": "r²SCAN", "starting_structure": "a measured one from the Crystallography Open Database"}, "values": {"band_gap_in_PBEsol-1/2_in_eV": 3.19, "excess_of_the_least_direct_gap_over_the_band_gap_in_PBEsol-1/2_in_eV": 0}, "notes_on_the_results": {"notes": ["Band gap in PBEsol-1/2, by VASP, on the structure that r²SCAN gave: 3.19 eV, direct, at Γ.", "The radii were scanned on a coarser k-mesh, where plain PBEsol gives a gap of 1.71 eV. With Cu 3d's potential cut off at 1.12, 1.32 and 1.54 Å, the gap is 3.14, 3.18 and 3.14 eV, against 2.12 without it, so 1.31 Å was taken, at the peak of a curve through those. With S 3p's potential cut off at 1.59, 1.86 and 2.18 Å, the gap is 3.03, 3.18 and 3.03 eV, against 2.38 without it, so 1.86 Å was taken.", "With the correction, the projection is 67% Cu d and 31% S p at the valence top, and 56% S s, 26% Al s and 15% Cu s at the conduction bottom. Only 53% of the bottom projects on the atoms' orbitals, so much of it lies outside their spheres, which those shares don't show. The compounds of copper(I) that we compared with measurement have much Cu d at the top too. On average the gaps of three halides and an oxide came out 0.9 eV too narrow, and those of six chalcopyrites with S, Se or Te 0.3 eV.", "Band gap in r²SCAN itself, by our DFT code in the ground state: 2.28 eV, direct, at Γ."]}, "run_times": {"this_calculation": ["VASP, PBEsol-1/2 ground state and band-edge search, with the coarser runs that choose the correction (8 atoms, 75 k-points): 89 s on 16 vCPUs (Intel Xeon)."]}}